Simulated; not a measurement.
{"formula": "Li2PO2N", "space_group": "Cmc2_1", "property": "relaxed structure and formation energy", "method": {"name": "r²SCAN", "program": "dft", "known_error": "On oxides and halides in our tests, it missed measured formation enthalpies by 0.07 eV per atom and volumes by 1% on average. Its competing phases and elements may have used one too. Put on one zero, their energies agreed within 0.13 meV per atom in nine of ten, but about one magnetic run in fifty ended in another state."}, "notes": ["A learned potential took the relaxation's first steps, and DFT finished it. No distortion of lower symmetry was looked for, except any that an order of spins or orbitals brings, so the crystal may be unstable against one.", "The hull is built from a list of measured and predicted phases of these elements, in the same method. Most of those were relaxed by a learned potential and then loosely by DFT, which in a few left the potential's cell as it was.", "The formation energy is relative to bcc Li, black P (measured enthalpies usually start from red P or else from white P, which lies higher), O₂ molecules and N₂ molecules.", "Our list of phases has no other structure of this formula, so none was compared.", "The gap in r²SCAN is typically 20 to 30% too narrow, by our tests."], "structure": {"cell": {"a": 9.012, "b": 5.384, "c": 4.701}, "sites": [["Li", "8b", 0.1663, 0.1585, 0], ["P", "4a", 0, 0.3448, 0.498], ["O", "8b", 0.1397, 0.1931, 0.4158], ["N", "4a", 0, 0.385, 0.8423]], "relaxed_in": "r²SCAN", "before_relaxation": {"source": "a calculated one from the Materials Project", "space_group": "Cmc2_1", "cell": {"a": 9.156, "b": 5.461, "c": 4.749}, "sites": [["Li", "8b", 0.1657, 0.1595, 0], ["P", "4a", 0, 0.3462, 0.497], ["O", "8b", 0.139, 0.1946, 0.4175], ["N", "4a", 0, 0.387, 0.8396]]}}, "values": {"formation_energy_eV_per_atom": -2.054, "energy_above_hull_meV_per_atom": 0, "cohesive_energy_eV_per_atom": 4.89, "band_gap_eV": 6.53, "gap_is_direct": false, "least_direct_gap_eV": 6.57, "density_g_per_cm3": 2.65, "volume_Å3_per_atom": 9.5, "magnetic_order": "none", "dimensions_of_bonding": 3, "is_polar": true, "nearest_neighbours_Å": {"P–O": 1.55, "P–N": 1.63, "Li–O": 1.95}, "neighbours": {"Li": "3 O (1 at 1.95, 1 at 1.96 and 1 at 1.98 Å) and 1 N at 2.07 Å [LiO₃N tetrahedron, angles 102 to 118°]", "P": "2 O at 1.55 Å and 2 N at 1.63 Å", "O": "1 P at 1.55 Å and 3 Li (1 at 1.95, 1 at 1.96 and 1 at 1.98 Å)", "N": "2 P at 1.63 Å (124° apart) and 2 Li at 2.07 Å"}, "shortest_distances_of_other_pairs_Å": {"Li–Li": 2.9}, "lowest_mixture_of_other_formulas": [{"formula": "Li3PO4", "space_group": "Pmn2_1", "share_of_atoms": 0.667, "formation_energy_eV_per_atom": -2.588, "structure_is_from": "the Materials Project"}, {"formula": "LiPN2", "space_group": "I-42d", "share_of_atoms": 0.333, "formation_energy_eV_per_atom": -0.965, "structure_is_from": "the Materials Project"}], "energy_above_that_mixture_meV_per_atom": -7}, "measured": ["The measured activation energy for migration of its Li atoms is 0.6 eV, of conduction, which may include making the defects, by impedance spectroscopy, on a pressed pellet (Senevirathne et al., Solid State Ionics, 2013)."], "notes_on_the_results": {"notes": ["Through its 3 O and 1 N, Li shares corners with 7 Li (Li–O/N–Li 93 to 104°) and 5 P. Through its 2 O and 2 N, P shares corners with 10 Li and 2 P (P–N–P 124°).", "The relaxed crystal is itself among the listed phases, one from the Materials Project, and the Materials Project or the COD lists a sample in its space group.", "No moments survive from a start with parallel spins.", "The band gap is indirect, from a point near k = (0, 0, 0.29) to Γ. The least direct gap lies at Γ. Here k is in the reciprocal axes of the conventional cell."]}, "run_times": {"relaxation_and_ground_state": ["r²SCAN single point, 2 runs (12 atoms): 11 s (96 k-points, spin-polarised) and 12 s (336 k-points) on 4 vCPUs (AMD EPYC).", "r²SCAN relaxation (12 atoms, 96 k-points, 5 steps): 11 s on 4 vCPUs (AMD EPYC).", "r²SCAN single point with band energies, 2 runs (12 atoms, 96 k-points): 8 s (bands at 11 k-points) and 14 s (bands at 115 k-points) on 4 vCPUs (AMD EPYC).", "Together these used 3.7 vCPU-minutes."]}}